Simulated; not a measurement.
{"formula": "Cs2SrCu2I6", "space_group": "C2/m", "property": "relaxed structure and formation energy", "method": {"name": "r²SCAN+rVV10", "program": "our DFT code"}, "notes": ["The values with spin–orbit coupling rest on a further run, with no atom moved. All the others leave it out. In our tests on six compounds, our DFT code and VASP differed by 0.01 eV per atom on average in the coupling's effect on the formation energy.", "The hull is built from a list of measured and predicted phases of these elements, in the same method. Most of those were relaxed by a learned potential and then loosely by DFT, which in a few left the potential's cell as it was.", "In our tests the cohesive energies of 22 transition metals missed by 0.4 eV per atom on average, and a compound carries its elements' errors in proportion.", "A label such as I1 counts that element's sites, in the structure's order.", "The formation energy is relative to bcc Cs, fcc Sr (ferromagnetic in r²SCAN+rVV10, unlike the real metal; the moments lower that metal by about 8 meV per Sr atom), fcc Cu and solid I₂.", "Our list of phases has no other structure of this formula, so none was compared.", "r²SCAN binds monovalent Cu in halides too weakly against divalent Cu and the metal, by 0.3 to 0.5 eV for each Cu atom in our tests against measurement. So it makes the real CuCl, CuBr and CuI unstable, and halides with less Cu too stable.", "r²SCAN+rVV10 puts Cu's and Ag's filled d levels too high, so such a compound's gap is typically 1 to 2 eV too narrow, and can close."], "caution": "Some of these results are doubtful; see the notes after them.", "values": {"formation_energy_eV_per_atom": -1.2, "energy_above_hull_meV_per_atom": 68, "cohesive_energy_eV_per_atom": 3.06, "band_gap_eV": 2.38, "gap_is_direct": false, "least_direct_gap_eV": 2.46, "density_g_per_cm3": 4.45, "volume_Å3_per_atom": 42.1, "magnetic_order": "none", "formation_energy_with_spin_orbit_eV_per_atom": -1.185, "band_gap_with_spin_orbit_eV": 2.34, "least_direct_gap_with_spin_orbit_eV": 2.4, "dimensions_of_bonding": 3, "is_polar": false, "nearest_neighbours_Å": {"Cu–I": 2.52, "Sr–I": 3.21, "Cs–I": 3.84}, "neighbours": {"Cs": "9 I at 3.84 to 4.57 Å and 1 Cu at 4.33 Å [3 more I at 4.95 to 5.08 Å]", "Sr": "6 I (2 at 3.21 and 4 at 3.23 Å) [SrI₆ octahedron, angles 82 to 98°]", "Cu": "3 I (2 at 2.52 and 1 at 2.53 Å) and 1 Cu at 2.72 Å [CuI₃, with angles of 115 and 119°]", "I1": "1 Cu at 2.53 Å, 1 Sr at 3.21 Å and 3 Cs (1 at 3.84 and 2 at 4.30 Å)", "I2": "1 Cu at 2.52 Å, 1 Sr at 3.23 Å and 3 Cs (1 at 3.88, 1 at 3.98 and 1 at 4.57 Å)"}, "lowest_mixture_of_other_formulas": [{"formula": "Cs3Cu2I5", "space_group": "Pnma", "share_of_atoms": 0.455, "formation_energy_eV_per_atom": -1.163, "structure_is_from": "the Materials Project"}, {"formula": "CsSr2I5", "space_group": "P2_1/c", "share_of_atoms": 0.364, "formation_energy_eV_per_atom": -1.937, "structure_is_from": "the Materials Project"}, {"formula": "Cu4I5", "space_group": "I-4", "share_of_atoms": 0.164, "formation_energy_eV_per_atom": -0.215, "structure_is_from": "OQMD"}, {"formula": "Cu", "share_of_atoms": 0.018}], "energy_above_that_mixture_meV_per_atom": 68}, "structure": {"cell": {"a": 14.75, "b": 8.504, "c": 8.781, "beta": 122.77}, "sites": [["Cs", "4i", 0.2405, 0, 0.7354], ["Sr", "2a", 0, 0, 0], ["Cu", "4i", 0.4574, 0, 0.3185], ["I", "4i", 0.2568, 0, 0.187], ["I", "8j", 0.0474, 0.2504, 0.3116]], "relaxed_in": "r²SCAN+rVV10", "before_relaxation": {"source": "a calculated one from the Alexandria database", "space_group": "C2/m", "cell": {"a": 14.681, "b": 8.507, "c": 9.571, "beta": 119.35}, "sites": [["Cs", "4i", 0.2132, 0, 0.7031], ["Sr", "2a", 0, 0, 0], ["Cu", "4i", 0.4481, 0, 0.2393], ["I", "4i", 0.2527, 0, 0.1368], ["I", "8j", 0.0506, 0.2466, 0.2959]]}}, "notes_on_the_results": {"notes": ["DFT reaches this structure both by itself and after a learned potential has taken the relaxation's first steps. No distortion of lower symmetry was looked for, except any that an order of spins or orbitals brings, so the crystal may be unstable against one.", "The crystal's relaxation moved far from the starting structure.", "Through its 6 I, Sr shares corners with 6 Cu. Through its 3 I, Cu shares corners with 3 Sr. That count leaves out Cs.", "No moments survive from a start with parallel spins.", "The band gap is indirect, from the zone-boundary point k = (0, 0, 0.5) to Γ. The least direct gap lies at Γ. Here k is in the reciprocal axes of the conventional cell."], "on_the_method": {"known_error": "On compounds with a large volume per atom in our tests, it missed measured formation enthalpies by 0.06 eV per atom and volumes by 1.7% on average. Its competing phases and elements may have used any of our builds. Put on one zero, their energies agreed within 0.13 meV per atom in nine of ten, but about one magnetic run in fifty ended in another state."}}, "run_times": {"relaxation_and_ground_state": ["The learned potential PET-MAD, first guess at the structure, which DFT may not use (11 atoms): 19 s on 4 vCPUs (AMD EPYC).", "Our DFT code, r²SCAN+rVV10 single point, 3 runs (11 atoms): from 19 s (16 k-points) to 42 s (24 k-points, spin-polarised) on 4 vCPUs (Intel Xeon), summing to 1.7 min.", "Our DFT code, r²SCAN+rVV10 relaxation, 4 runs (11 atoms): from 10 s (16 k-points, 9 steps) to 24 s (24 k-points, 10 steps) on 16 vCPUs, summing to 62 s.", "Our DFT code, r²SCAN+rVV10 single point with band energies, 2 runs (11 atoms, 3×3×3 k-mesh): 13 s (bands at 30 k-points) and 18 s (bands at 65 k-points) on 16 vCPUs (Intel Xeon).", "Our DFT code, r²SCAN+rVV10+SOC single point with band energies (11 atoms, 16 k-points, bands at 9 k-points): 23 s on 16 vCPUs (Intel Xeon).", "Together these used 39 vCPU-minutes."]}}